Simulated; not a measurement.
{"formula": "Fe3CoSi4", "space_group": "R3", "property": "surface energy and work function", "of": {"face": "(1 0 -1 1)", "terminations": ["Fe, with Si at 0.08 Å and FeSi at 0.95 Å beneath it as cut", "Fe, with Si at 0.09 Å and CoSi at 0.95 Å beneath it as cut"]}, "method": {"name": "r²SCAN on a slab", "program": "dft", "known_error": "In our r²SCAN tests on four faces of Fe and Ni, work functions were 0.25 to 1.0 eV too low, and Fe's mean surface energy matched measurement; other magnets' are untested."}, "notes": ["The slab was started in the crystal's magnetic order, and no other was tried at the face.", "The surface stress is rough: in our test on one face of a metal, it went from 0.8 to 1.9 N/m with the mesh and the thickness.", "The moments are sizes, for each element's outermost atoms, however deep those lie. Each is within a sphere whose radius is about 0.4 of its atom's shortest bond, so a change in that bond at the face changes the value by that alone.", "The cut breaks 25.6 Fe–Si (2.27 to 2.47 Å), 15.4 Fe–Fe (2.70 to 2.72 Å), 5.1 Co–Si (2.45 Å) and 5.1 Fe–Co (2.71 Å) bonds per nm², for the two new faces together.", "The slab's two sides differ, so its energy and stress are their means, and any pair of numbers is in the order of the terminations.", "The slab is bare and stoichiometric. A learned potential (PET-OMat) chose its cut and starting positions, from which r²SCAN relaxed it, with its middle held. A reconstruction may have been missed, and no other thickness was tried.", "The remaining notes are on the crystal's structure and ground state.", "r²SCAN can give a metal moments that are too large, or that the real one lacks, and can choose the wrong order."], "structure": {"cell": {"a": 6.25, "c": 7.657}, "sites": [["Fe", "9b", 0.0186, 0.7603, 0], ["Co", "3a", 0, 0, 0.5208], ["Si", "3a", 0, 0, 0.2261], ["Si", "9b", 0.1032, 0.3931, 0.4307]], "relaxed_in": "r²SCAN", "starting_structure": "a calculated one from the Open Quantum Materials Database", "slab": {"atoms": 24, "thickness_A": 13.3, "surface_cell": {"a": 4.42, "b": 4.42, "gamma": 90.0}}}, "values": {"mean_surface_energy_J_per_m2": 2.15, "work_function_eV": [4.3, 4.36], "mean_tensile_surface_stress_averaged_over_directions_N_per_m": 1.6, "outer_atoms_move_out_from_slab_middle_A": [{"Fe": 0.02}, {"Fe": -0.08}], "moment_within_spheres_of_topmost_atoms_μB": [{"Fe": 2.56, "Co": 0.33}, {"Fe": 2.37, "Co": 0.2}], "their_moment_within_spheres_in_the_crystal_μB": [{"Fe": 1.14, "Co": 0.32}, {"Fe": 1.14, "Co": 0.32}]}, "ground_state": {"method": "r²SCAN", "program": "dft", "energy_above_hull_meV_per_atom": 0, "magnetic_order": "ferromagnetic"}, "notes_on_the_results": {"notes": ["Another cut of this face gives 2.13 J/m², as the mean of its two sides."]}, "run_times": {"this_property": ["The learned potential PET-OMat, first guess at the structure, which DFT may not use (8 atoms): 11 s on 4 vCPUs (AMD EPYC).", "The learned potential PET-OMat, screening and relaxations of candidate slabs, 3 runs (at most 96 atoms): from 65 s (1 face) to 4.0 min (12 faces) on 16 vCPUs (AMD EPYC), summing to 6.4 min.", "r²SCAN relaxation in a fixed cell, 5 runs (spin-polarised, cell with vacuum): from 1.9 min (24 atoms, 81 k-points, 6 steps) to 7.1 min (32 atoms, 54 k-points, 14 steps) on 16 vCPUs (AMD EPYC), summing to 20 min.", "r²SCAN single point, 9 runs (spin-polarised): from 69 s (8 atoms, 2,457 k-points) to 6.5 min (64 atoms, 65 k-points, cell with vacuum) on 16 vCPUs (AMD EPYC), summing to 25 min.", "Together these used 14 vCPU-hours.", "These runs were for 5 cuts of its faces together."]}}